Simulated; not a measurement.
{"formula": "BiFeCr2O8", "space_group": "C2/m", "property": "electric field gradients and quadrupole couplings", "method": {"name": "r²SCAN+U (U = 2.5 eV on Fe and 1 eV on Cr)", "program": "dft", "known_error": "In our tests on 74 crystals, none a known magnet or with a U, 83 quadrupole couplings lay typically 10% from the measured ones, but small ones can be far off, and in four salts with nearly degenerate d orbitals Fe's Mössbauer splittings were mostly 1.6 to 3 times too large."}, "notes": ["The gradients are for atoms at rest. Vzz is the tensor's principal value of largest size. A coupling is the size of eQVzz/h, for the isotope's tabulated quadrupole moment Q (Stone, IAEA, INDC(NDS)-0833, 2021, and for Bi arXiv:2503.19488). A site's number counts its element's sites in the structure's order. The gradients are calculated with harder PAW data than usual, which can change the gradients at elements other than Bi by about a tenth.", "Spin–orbit coupling is left out, which can move the gradients at and beside Bi. In our tests it moved some heavy elements' by next to nothing, and Bi's in Bi₂Se₃ by over half.", "The gradients are those of the magnetic state, whose order, uneven filling of the orbitals or slight distortion can give a site a gradient or an asymmetry that the structure's symmetry forbids. Where it makes a site's atoms differ, the largest is given. An NQR line leaves out the hyperfine field of that order, which would split it.", "The remaining notes are on the crystal's structure and ground state.", "In our tests on oxides, the gap in r²SCAN with a U missed measured ones by 0.5 eV on average, and was about as often too wide as too narrow.", "r²SCAN+U can choose the wrong magnetic order, or give one to a crystal that really has none."], "caution": "Some of these results are doubtful; see the notes after them.", "values": {"sites": {"Bi": {"Vzz_1e21_V_per_m2": -7.68, "asymmetry": 0.97, "Vzz_axis": "at 40° to its shortest bond (to O)", "isotope": "209Bi", "quadrupole_coupling_size_MHz": 78.4, "highest_NQR_line_MHz": 12.0}, "Fe": {"Vzz_1e21_V_per_m2": 3.99, "asymmetry": 0.46}, "Cr": {"Vzz_1e21_V_per_m2": -5.41, "asymmetry": 0.2, "isotope": "53Cr", "quadrupole_coupling_size_MHz": 19.6, "highest_NQR_line_MHz": 9.87}, "O1": {"Vzz_1e21_V_per_m2": -0.6, "asymmetry": 0.65, "isotope": "17O", "quadrupole_coupling_size_MHz": 0.37, "highest_NQR_line_MHz": 0.104}, "O2": {"Vzz_1e21_V_per_m2": -8.1, "asymmetry": 0.99, "isotope": "17O", "quadrupole_coupling_size_MHz": 5.01, "highest_NQR_line_MHz": 1.33}, "O3": {"Vzz_1e21_V_per_m2": -8.7, "asymmetry": 0.91, "isotope": "17O", "quadrupole_coupling_size_MHz": 5.38, "highest_NQR_line_MHz": 1.44}}}, "structure": {"cell": {"a": 6.575, "b": 6.484, "c": 6.102, "beta": 91.35}, "sites": [["Bi", "2a", 0, 0, 0], ["Fe", "2c", 0, 0, 0.5], ["Cr", "4i", 0.4956, 0, 0.7382], ["O", "4i", 0.3171, 0, 0.5068], ["O", "4i", 0.32, 0, 0.0035], ["O", "8j", 0.002, 0.2061, 0.7378]], "relaxed_in": "r²SCAN+U (U = 2.5 eV on Fe and 1 eV on Cr)", "starting_structure": "a calculated one from the Alexandria database"}, "ground_state": {"method": "r²SCAN+U", "program": "dft", "energy_above_hull_meV_per_atom": 118, "magnetic_order": "ferrimagnetic"}, "notes_on_the_results": {"notes": ["By Löwdin's projections, Bi's p orbital along the axis of Vzz holds 0.56 electrons, and the two across it 0.55 each on average. These counts move charge from anions to cations, so they compare only between sites with like neighbours, and to about 0.03 electron. In our tests an imbalance of under 0.2 electron followed the gradient poorly.", "Where the asymmetry is near 1, Vzz's sign and axis say little.", "The remaining notes are on the crystal's structure and ground state.", "The electrons with a U may settle in several states, and this is the lowest that a search found in this cell."]}, "run_times": {"this_property": ["r²SCAN+U single point with electric field gradients (12 atoms, 300 k-points, spin-polarised, 800 eV cutoff): 37 s on 16 vCPUs (AMD EPYC).", "r²SCAN+U single point (12 atoms, 300 k-points, spin-polarised): 30 s on 16 vCPUs (AMD EPYC).", "Together these used 18 vCPU-minutes."]}}